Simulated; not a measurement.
{"formula": "Ba2MgMoO6", "space_group": "Fm-3m", "property": "vacancy", "of": {"defect": "Ba vacancy", "charge": 0}, "method": {"name": "r²SCAN supercell, relaxed in a fixed cell", "program": "dft", "known_error": "In 25 pure metals the vacancy's energy was 0.3 eV from the measured one on average and up to 1.1 eV off, and five vacancies other than O's in compounds with a gap were 0.2 to 1.1 eV too low; no alloy or metallic compound was checked, and of magnetic compounds only two oxides, whose O vacancies were 0.3 and 0.9 eV too high."}, "notes": ["It is in a supercell of 80 atoms that repeats every 11.5 Å.", "In the compound the chemical potential of Ba is at most its element's, and wherever it is lower, the vacancy costs less by as much.", "Only the neutral defect was calculated, though in a crystal with a gap a charged one may cost less.", "The remaining notes are on the crystal's structure and ground state.", "The gap in r²SCAN is typically 20 to 30% too narrow, by our tests."], "caution": "Some of these results are doubtful; see the notes after them.", "values": {"formation_energy_with_its_atom_put_in_its_element_eV": 9.83, "the_same_with_no_atom_moved_eV": 10.57, "element_as": "bcc Ba (space group Im-3m)", "change_of_net_moment_muB": 2.0}, "structure": {"cell": {"a": 8.098}, "sites": [["Ba", "8c", 0.25, 0.25, 0.25], ["Mg", "4a", 0, 0, 0], ["Mo", "4b", 0.5, 0.5, 0.5], ["O", "24e", 0.2618, 0, 0]], "relaxed_in": "r²SCAN", "starting_structure": "a calculated one from the Materials Cloud three-dimensional crystals database, as copied in the data set Massive Atomic Diversity"}, "ground_state": {"method": "r²SCAN", "program": "dft", "energy_above_hull_meV_per_atom": 0, "magnetic_order": "none"}, "notes_on_the_results": {"notes": ["Relaxing moves the nearest atoms: 12 O by 0.05 Å outwards.", "The crystal's gap in r²SCAN is 2.50 eV, and the vacancy leaves 2.0 holes in the valence band or near it.", "Many real oxides, nitrides and halides trap a hole on one or two anions beside a cation's vacancy, and a functional without exact exchange tends to spread it. So such a vacancy's empty levels may lie much deeper in the gap, and nothing here shows that it is a shallow acceptor.", "A learned potential (PET-OMat) gave DFT its first guess, and found no other low minimum by pushing the atoms around this vacancy. Two further starting structures for DFT had a new bond between two of the vacancy's anions. Those gave no clearly lower form. Also relaxed: the same site from a starting structure with bonded anions, 0.45 eV higher (its largest move is O's 0.70 Å and its shortest new contact is O–O at 1.49 Å); the same site from a starting structure with bonded anions, 0.60 eV higher (its largest move is O's 0.73 Å, its shortest new contact is O–O at 1.55 Å and its highest filled level lies about 0.7 eV above the valence band)."]}, "run_times": {"this_property": ["The learned potential PET-OMat, relaxations of a supercell with a vacancy (79 atoms, 1 defect position): 46 s on 16 vCPUs (Intel Xeon).", "r²SCAN relaxation in a fixed cell, 5 runs (2×2×2 k-mesh): from 15 s (80 atoms, 5 steps) to 43 s (79 atoms, 10 steps) on 16 vCPUs (AMD EPYC), summing to 2.5 min.", "r²SCAN single point, 10 runs (79 atoms, spin-polarised): from 18 s to 64 s (both of those: 2×2×2 k-mesh) on 16 vCPUs (AMD EPYC), summing to 5.8 min.", "r²SCAN single point, 2 runs (10 atoms): 5 s (4×4×4 k-mesh) and 6 s (128 k-points) on 4 vCPUs (AMD EPYC).", "Together these used 2.4 vCPU-hours.", "Its runs, timed or not, include those on the perfect crystal, but not any shared ones behind its element's energy."]}}